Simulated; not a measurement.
{"material": "amorphous Ge₃₈As₁₉Se₄₃", "nominal_atomic_percent": {"As": 19.0, "Ge": 38.0, "Se": 43.0}, "how_its_cells_were_made": "A learned potential (a NEP) cooled 6 melts of about 100 atoms (starting temperature 1200 K) at 0.7 K/ps, under 0.3 GPa, and another, PET-MAD, annealed them. VASP, in r²SCAN+rVV10 without spin, then relaxed each glass's atoms and volume at 0 K. The melts were cooled under a load, which was chosen to bring six trial glasses near their measured densities. So fast a quench leaves more disorder than a real glass has, and the composition may really crystallise or unmix.", "cell": "Number 6 of 6. One cell's values scatter about the glass's.", "atoms_in_the_cell": {"As": 20, "Ge": 39, "Se": 44}, "structure": {"method": "A learned potential's quench, last relaxed in r²SCAN+rVV10 by our DFT code.", "cubic_cell_side_angstrom": 13.939, "positions_angstrom": {"As": [[1.81, 13.55, 11.83], [4.54, 7.01, 8.07], [6.33, 6.58, 9.83], [4.7, 6.86, 13.4], [7.39, 10.01, 8.24], [12.82, 9.8, 13.74], [9.61, 6.52, 5.16], [0.85, 9.46, 12.36], [7.69, 10.33, 5.81], [12.88, 2.31, 7.32], [7.16, 4.01, 7.49], [10.67, 2.58, 6.39], [1.65, 7.11, 12.38], [8.27, 7.74, 8.84], [5.96, 2.67, 2.36], [1.17, 6.6, 0.76], [7.4, 3.61, 0.6], [7.63, 7.08, 2.62], [8.95, 5.0, 3.32], [6.96, 3.87, 4.32]], "Ge": [[0.04, 9.49, 10.04], [12.83, 7.47, 0.53], [4.16, 12.37, 1.8], [2.74, 3.07, 5.31], [10.64, 1.05, 0.96], [7.87, 6.28, 6.9], [4.23, 8.76, 0.97], [0.73, 12.08, 2.18], [1.94, 13.43, 5.68], [11.02, 9.53, 12.09], [13.29, 2.0, 12.8], [4.91, 9.41, 8.36], [0.56, 5.69, 6.1], [11.05, 11.98, 3.39], [6.02, 2.94, 12.54], [4.36, 0.87, 7.84], [10.01, 11.26, 5.68], [12.52, 13.8, 8.06], [6.28, 12.55, 5.52], [2.37, 12.29, 9.56], [10.09, 10.82, 9.07], [6.53, 3.22, 9.92], [12.14, 4.03, 1.42], [5.73, 8.24, 11.58], [5.27, 5.71, 3.75], [13.6, 0.73, 2.36], [1.74, 11.65, 13.5], [13.53, 6.1, 11.04], [11.33, 4.94, 5.99], [13.02, 13.54, 11.99], [9.1, 8.36, 13.11], [13.45, 10.51, 5.72], [1.52, 9.24, 6.68], [6.86, 6.05, 0.47], [9.47, 8.41, 1.63], [3.61, 0.9, 12.94], [12.25, 2.88, 9.61], [9.25, 3.11, 8.33], [7.29, 0.59, 2.71]], "Se": [[11.95, 5.92, 12.92], [0.23, 3.43, 11.01], [11.36, 0.8, 10.41], [0.99, 1.58, 4.68], [12.72, 6.07, 7.61], [9.55, 10.75, 1.83], [3.11, 0.49, 1.37], [1.96, 0.42, 8.15], [8.13, 1.43, 9.59], [4.25, 2.51, 9.52], [3.07, 4.58, 3.58], [1.87, 7.46, 5.15], [10.12, 12.9, 7.6], [5.79, 7.17, 5.95], [10.51, 4.52, 9.83], [13.15, 4.75, 4.38], [4.18, 9.82, 10.62], [11.41, 7.27, 2.43], [6.4, 12.31, 2.4], [13.12, 10.29, 3.32], [8.42, 6.16, 12.54], [5.68, 9.2, 2.63], [8.57, 0.11, 0.71], [0.47, 2.74, 0.89], [12.2, 13.26, 0.54], [11.49, 9.49, 6.55], [13.39, 12.91, 5.64], [13.84, 11.66, 9.13], [11.32, 2.01, 3.0], [5.92, 0.52, 12.53], [8.27, 0.17, 4.81], [11.84, 8.42, 10.14], [1.97, 8.63, 1.75], [4.15, 11.1, 13.65], [7.36, 9.79, 12.33], [4.64, 1.68, 5.6], [2.74, 11.36, 3.37], [3.46, 10.65, 6.86], [1.32, 7.97, 8.71], [10.31, 11.7, 11.4], [10.97, 2.84, 13.34], [5.84, 13.04, 8.1], [3.65, 3.3, 12.96], [2.07, 4.24, 7.27]]}}, "density": {"method": "The volume that VASP's r²SCAN+rVV10 gave after the learned potential's quench.", "known_error": "It was about 4% under the measured density in 32 chalcogenide glasses and films.", "g_per_cm3": 4.79}, "thermal_conductivity": {"method": "Calculated by the harmonic theory of Allen and Feldman, in r²SCAN+rVV10 without spin, by our plane-wave PAW DFT code. That relaxed the cell's atoms again at its volume, to 0.003 eV/Å, and found its force constants by perturbation theory, at 300 eV and Γ. They were interpolated to 4×4×4 wavevectors. The long-ranged forces of the Born charges are left out in this cell, and the levels there are smeared by 0.05 eV. A mode's diffusivity sums its couplings to the others by the heat flux, and we gave that sum's delta function a Gaussian's standard deviation of 0.42 meV, which is four spacings of the lower half of the modes. The modes have Bose–Einstein statistics, and the structure is frozen at every temperature. Anharmonicity, the long free paths of sound waves, any electrons' heat and a film's interfaces are left out.", "known_error": "It usually reads low, and it failed its check on changes. For about 35 chalcogenide glasses and films at room temperature, it gave a median of about 0.75 of the measured value, and 0.6 to 1.15 for eight in ten. Most bulk selenides read about 0.7, as did Ge₂Sb₂Te₅, the best-measured film, while one laboratory's films and two Te-rich glasses mostly read high. It followed the changes among bulk Ge–Ga–Se glasses, but among like tellurides it did worse than assuming none. Other temperatures are unchecked, and many such glasses soften or crystallise below 600 K.", "at_300_k_w_per_m_k": 0.202, "along_x_y_and_z_at_300_k_w_per_m_k": [0.218, 0.194, 0.194], "by_temperature_w_per_m_k": {"100 K": 0.179, "150 K": 0.192, "200 K": 0.198, "250 K": 0.2, "300 K": 0.202, "400 K": 0.203, "500 K": 0.204, "600 K": 0.205}, "notes_on_the_results": {"cautions": ["Its response to a field was very uneven, or off by over 10% by the program's estimate, so it was run again without the field."]}}, "run_times": ["r²SCAN+rVV10 relaxation, perturbation theory with a field and Allen–Feldman sums in our DFT code (103 atoms): 1,190 s on 16 vCPUs (AMD EPYC).", "r²SCAN+rVV10 relaxation, perturbation theory and Allen–Feldman sums in our DFT code (103 atoms): 821 s on 16 vCPUs (AMD EPYC)."]}